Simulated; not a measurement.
{"formula": "Y2MgInN", "space_group": "P4/mmm", "property": "Bader charges", "method": {"name": "r²SCAN, with Bader's analysis of the density", "program": "our DFT code", "known_error": "In our tests on over 100 crystals, our DFT code's and VASP's mean charges of an element differed by 0.01 e in the median, and by about 0.3 e at most, in perchlorates, where our DFT code's match a calculation with all the electrons."}, "notes": ["A Bader charge is not an oxidation state: in a salt it's usually smaller, and in an alloy it also counts how the atoms share the space.", "Our own script averages the atoms' charges, and gives any maximum of the density on a bond between two like atoms of a non-metal or metalloid to those atoms.", "Electrons between the atoms, as in an electride, count as an atom's unless the density has a maximum there."], "structure": {"cell": {"a": 4.823, "c": 4.391}, "sites": [["Y", "2e", 0, 0.5, 0.5], ["Mg", "1a", 0, 0, 0], ["In", "1c", 0.5, 0.5, 0], ["N", "1b", 0, 0, 0.5]], "relaxed_in": "r²SCAN", "starting_structure": "a calculated one from the Alexandria database"}, "values": {"mean_charges_e": {"Y": 1.62, "Mg": 1.56, "In": -2.57, "N": -2.23}, "mean_basin_volumes_Å3": {"Y": 16.4, "Mg": 6.8, "In": 44.5, "N": 18.1}}, "ground_state": {"method": "r²SCAN", "program": "our DFT code", "energy_above_hull_meV_per_atom": 84, "magnetic_order": "none"}, "run_times": {"this_property": ["Our DFT code, r²SCAN single point with Bader charges (5 atoms, 800 k-points): 10 s on 4 vCPUs (Intel Xeon)."]}}